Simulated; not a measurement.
{"formula": "C8H11NO7", "space_group": "P-1", "property": "band gap under pressure", "method": {"name": "r²SCAN+rVV10, from cells of slightly less and more volume with the shape and atoms relaxed, at 0 K", "program": "dft", "known_error": "In our tests of r²SCAN on nine mostly stiff crystals without moments, the gap's dE/d ln V was on average 1.0 eV from the measured one and its dE/dP 7 meV per GPa, though a soft crystal's error per GPa can be many times that."}, "notes": ["Its molecules, chains or layers are only weakly bound to one another, so the modulus, and any slope per GPa, is rough.", "The remaining notes are on the crystal's structure and ground state.", "The gap in r²SCAN+rVV10 is typically 20 to 30% too narrow, by our tests."], "values": {"gap_slope_with_pressure_meV_per_GPa": -52.2, "gap_slope_with_log_volume_eV": 1.02, "least_direct_gap_slope_with_log_volume_eV": 1.02, "hydrostatic_bulk_modulus_GPa": 19.6}, "structure": {"cell": {"a": 6.582, "b": 8.942, "c": 9.278, "alpha": 100.55, "beta": 109.94, "gamma": 112.3}, "sites": [["C", "2i", 0.0403, 0.2101, 0.3066], ["C", "2i", 0.175, 0.3838, 0.4347], ["C", "2i", 0.1869, 0.5286, 0.395], ["C", "2i", 0.2908, 0.4024, 0.6004], ["C", "2i", 0.3095, 0.6914, 0.5167], ["C", "2i", 0.4136, 0.5642, 0.7219], ["C", "2i", 0.4265, 0.7096, 0.6826], ["C", "2i", 0.4343, 0.1168, 0.1861], ["H", "2i", 0.0861, 0.238, 0.7687], ["H", "2i", 0.1008, 0.5144, 0.2673], ["H", "2i", 0.1284, 0.8157, 0.165], ["H", "2i", 0.123, 0.3844, 0.9327], ["H", "2i", 0.1511, 0.2063, 0.9456], ["H", "2i", 0.1805, 0.9315, 0.9255], ["H", "2i", 0.1931, 0.1626, 0.5396], ["H", "2i", 0.3005, 0.7067, 0.0042], ["H", "2i", 0.4075, 0.9289, 0.5782], ["H", "2i", 0.4387, 0.6815, 0.1607], ["H", "2i", 0.4979, 0.5772, 0.8492], ["O", "2i", 0.0421, 0.0824, 0.3404], ["O", "2i", 0.0808, 0.8004, 0.843], ["O", "2i", 0.2828, 0.2641, 0.6448], ["O", "2i", 0.2991, 0.6191, 0.0519], ["O", "2i", 0.3112, 0.8269, 0.4726], ["O", "2i", 0.3126, 0.1032, 0.0399], ["O", "2i", 0.4391, 0.9893, 0.224], ["N", "2i", 0.0574, 0.2549, 0.8709]], "relaxed_in": "r²SCAN+rVV10", "starting_structure": "a measured one from the Crystallography Open Database"}, "ground_state": {"method": "r²SCAN+rVV10", "program": "dft", "energy_above_hull_meV_per_atom": 108, "band_gap_eV": 1.95, "magnetic_order": "none"}, "notes_on_the_results": {"notes": ["With 2% less and more volume (steps of 0.02 in ln V), and the shape and atoms relaxed, the pressure changes by +0.42 and −0.36 GPa, which is a bulk modulus of 19.6 GPa. Each 1% of volume changes a by 0.55%, b by 0.31% and c by 0.35%, and the angles too.", "The r²SCAN+rVV10 gap changes by −20 meV when squeezed and by +21 meV when stretched, so dE/d ln V is 1.02 eV and dE/dP is −52.2 meV per GPa.", "The gap stays direct, so the least direct gap has nearly the same slope."]}, "run_times": {"this_property": ["r²SCAN+rVV10 relaxation in a fixed cell, 11 runs (54 atoms, 100 k-points): from 20 s (1 step) to 2.1 min (9 steps) on 16 vCPUs (AMD EPYC), summing to 10 min.", "r²SCAN+rVV10 single point with band energies, 3 runs (54 atoms, 24 k-points, bands at 77 k-points): 11 to 22 s each on 16 vCPUs (AMD EPYC), summing to 50 s.", "Together these used 3.0 vCPU-hours."]}}